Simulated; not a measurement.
{"formula": "BaBeSiO4", "space_group": "Cm", "property": "band gap under pressure", "method": {"name": "r²SCAN, from cells of slightly less and more volume with the shape and atoms relaxed, at 0 K", "program": "dft", "known_error": "In our tests of r²SCAN on nine mostly stiff crystals without moments, the gap's dE/d ln V was on average 1.0 eV from the measured one and its dE/dP 7 meV per GPa, though a soft crystal's error per GPa can be many times that."}, "notes": ["The remaining notes are on the crystal's structure and ground state.", "A real form can lie above another if it is made at high pressure or temperature. DFT can also misrank two forms, as r²SCAN puts rutile above anatase, and hcp Co above bcc.", "The gap in r²SCAN is typically 20 to 30% too narrow, by our tests."], "structure": {"cell": {"a": 8.804, "b": 5.241, "c": 5.024, "beta": 124.39}, "sites": [["Ba", "2a", 0, 0, 0], ["Be", "2a", 0.2711, 0, 0.7694], ["Si", "2a", 0.5198, 0, 0.5183], ["O", "2a", 0.3432, 0, 0.1457], ["O", "2a", 0.452, 0, 0.7595], ["O", "4b", 0.1458, 0.2491, 0.5878]], "relaxed_in": "r²SCAN", "starting_structure": "a calculated one from the Materials Project"}, "values": {"gap_slope_with_pressure_meV_per_GPa": 59.2, "gap_slope_with_log_volume_eV": -5.47, "least_direct_gap_slope_with_log_volume_eV": -5.29, "hydrostatic_bulk_modulus_GPa": 92.4}, "ground_state": {"method": "r²SCAN", "program": "dft", "energy_above_hull_meV_per_atom": 8, "band_gap_eV": 5.21, "magnetic_order": "none"}, "notes_on_the_results": {"notes": ["With 2% less and more volume (steps of 0.02 in ln V), and the shape and atoms relaxed, the pressure changes by +1.90 and −1.80 GPa, which is a bulk modulus of 92.4 GPa. Each 1% of volume changes a by 0.40%, b by 0.20% and c by 0.50%, and the angles too.", "The r²SCAN gap changes by +109 meV when squeezed and by −110 meV when stretched, so dE/d ln V is −5.47 eV and dE/dP is 59.2 meV per GPa.", "The least direct gap changes by +103 meV when squeezed and by −108 meV when stretched, so its dE/d ln V is −5.29 eV and its dE/dP is 57.2 meV per GPa.", "The remaining notes are on the crystal's structure and ground state.", "The crystal lies 8 meV per atom above another structure of this formula, one from our own calculations in space group P6_3."]}, "run_times": {"this_property": ["r²SCAN relaxation in a fixed cell, 7 runs (7 atoms, 392 k-points): from 7 s (2 steps) to 14 s (5 steps) on 16 vCPUs (AMD EPYC), summing to 81 s.", "r²SCAN single point with band energies, 3 runs (7 atoms, 105 k-points, bands at 78 k-points): 13 to 15 s each on 4 vCPUs (AMD EPYC), summing to 42 s.", "Together these used 24 vCPU-minutes."]}}